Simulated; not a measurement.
{"formula": "MgNb2O6", "space_group": "P4_2/mnm", "property": "surface energy and band edges", "of": {"face": "(1 1 0)", "termination": "2 O, with O at 0.08 Å beneath it as cut"}, "method": {"name": "r²SCAN on a slab, with HSE06 for the band edges that are marked so", "program": "dft", "known_error": "In our tests on ten faces, ionisation energies were on average 0.4 eV off in HSE06 and 0.8 in r²SCAN, and up to 1.1 and 1.7 too low (MgO), and seven faces' affinities 0.3 and 0.4 eV off on average, and up to 0.9 and 1.2; the surface energy is untested."}, "notes": ["The cut breaks 6.5 Nb–O (1.99 Å) and 3.3 Mg–O (2.08 Å) bonds per nm², for the two new faces together.", "The slab is bare and stoichiometric. A learned potential (PET-OMat) chose its cut and starting positions, from which r²SCAN relaxed it, with its middle held. A reconstruction may have been missed.", "The remaining notes are on the crystal's structure and ground state.", "The gap in r²SCAN is typically 20 to 30% too narrow, by our tests."], "caution": "Some of these results are doubtful; see the notes after them.", "structure": {"cell": {"a": 4.728, "c": 9.184}, "sites": [["Mg", "2a", 0, 0, 0], ["Nb", "4e", 0, 0, 0.3322], ["O", "4f", 0.3107, 0.3107, 0], ["O", "8j", 0.298, 0.298, 0.3247]], "relaxed_in": "r²SCAN", "starting_structure": "a guess, made by putting other elements into another crystal's structure, and relaxing or resizing it with learned potentials", "slab": {"atoms": 108, "thickness_A": 20.1, "surface_cell": {"a": 6.69, "b": 9.18, "gamma": 90.0}}}, "values": {"surface_energy_J_per_m2": 0.91, "ionisation_energy_eV": 7.58, "electron_affinity_eV": 4.96, "ionisation_energy_hse06_eV": 8.34, "electron_affinity_hse06_eV": 4.76, "gap_at_face_eV": 2.62, "tensile_surface_stress_averaged_over_directions_N_per_m": 0.5, "outer_atoms_move_out_from_slab_middle_A": {"O": -0.04}}, "ground_state": {"method": "r²SCAN", "program": "dft", "energy_above_hull_meV_per_atom": 36, "magnetic_order": "none"}, "notes_on_the_results": {"notes": ["The surface energy isn't converged with thickness: a thinner slab gives 1.03 J/m².", "Relaxed in a learned potential, the crystal itself gains a little by distorting, which may have lowered this surface energy by up to 0.09 J/m².", "The remaining notes are on the crystal's structure and ground state.", "The crystal lies 36 meV per atom above another structure of this formula, a measured one (COD 9012222) in space group Pbcn."]}, "run_times": {"this_property": ["The learned potential PET-OMat, first guess at the structure, which DFT may not use (18 atoms): 8 s on 4 vCPUs (AMD EPYC).", "The learned potential PET-OMat, screening and relaxations of candidate slabs, 3 runs (at most 128 atoms): from 65 s (1 face) to 8.6 min (13 faces) on 16 vCPUs (AMD EPYC), summing to 12 min.", "r²SCAN relaxation in a fixed cell, 6 runs (cell with vacuum): from 25 s (54 atoms, 8 k-points, 7 steps) to 82 s (108 atoms, 8 k-points, 10 steps) on 16 vCPUs (AMD EPYC), summing to 4.3 min.", "r²SCAN single point, 7 runs (cell with vacuum): from 14 s (72 atoms, 6 k-points) to 44 s (108 atoms, 15 k-points) on 16 vCPUs (AMD EPYC), summing to 2.9 min.", "r²SCAN single point, 5 runs: from 12 s (18 atoms, 72 k-points) to 34 s (54 atoms, 6 k-points, cell with vacuum) on 4 vCPUs (AMD EPYC), summing to 99 s.", "r²SCAN single point with band energies, 3 runs (cell with vacuum): from 56 s (108 atoms, 9 k-points, bands at 14 k-points) to 2.0 min (90 atoms, 15 k-points, bands at 18 k-points) on 16 vCPUs (AMD EPYC), summing to 4.3 min.", "r²SCAN single point with band energies (18 atoms, 75 k-points, bands at 1 k-point): 8 s on 4 vCPUs (AMD EPYC).", "HSE06 single point with band energies (18 atoms, 75 k-points, bands at 1 k-point): 15 s on 16 vCPUs (AMD EPYC).", "HSE06 single point, 3 runs (cell with vacuum): from 82 s (54 atoms, 6 k-points) to 99 s (72 atoms, 4 k-points) on 16 vCPUs (AMD EPYC), summing to 4.7 min.", "Together these used 7.8 vCPU-hours.", "These runs were for 3 cuts of its faces together."]}}